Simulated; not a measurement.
{"formula": "AgSnF5", "space_group": "C2/c", "property": "refractive index and optical absorption", "method": {"name": "r²SCAN by independent particles, moved to HSE06's gap, without excitons, local fields, phonons or spin–orbit coupling", "program": "dft", "known_error": "In our tests on 54 crystals with direct gaps over 1.2 eV, it missed the refractive index measured below the gap by 3% on average, while Abbe numbers were about a quarter too high, and absorption near the edge was often only half the measured."}, "notes": ["The onsets share the error of HSE06's gap. In our tests on 80 compounds of Cu or Ag, HSE06 missed the measured gap by 0.35 eV on average, and was usually too narrow.", "The remaining notes are on the crystal's structure and ground state.", "r²SCAN puts Cu's and Ag's filled d levels too high, so such a compound's gap is typically 1 to 2 eV too narrow, and can close."], "caution": "Some of these results are doubtful; see the notes after them.", "structure": {"cell": {"a": 9.196, "b": 6.722, "c": 8.168, "beta": 113.82}, "sites": [["Ag", "4e", 0, 0.5148, 0.25], ["Sn", "4a", 0, 0, 0], ["F", "4e", 0, 0.9694, 0.25], ["F", "8f", 0.0455, 0.2842, 0.503], ["F", "8f", 0.2248, 0.0607, 0.1089]], "relaxed_in": "r²SCAN", "starting_structure": "a calculated one from the Open Quantum Materials Database"}, "values": {"refractive_index_at_long_wavelengths": 1.5, "electronic_permittivity": 2.26, "refractive_index_at_589_nm": 1.52, "refractive_index_at_589_nm_by_polarisation": {"at 4° from c": 1.5, "along b": 1.52, "nearly perpendicular to the bc plane": 1.55}, "birefringence_at_long_wavelengths": 0.049, "birefringence_at_589_nm": 0.06, "abbe_number": 35, "onset_of_direct_absorption_at_1_per_μm_eV": 3.74, "onset_above_band_gap_eV": 0.47, "onset_of_direct_absorption_at_10_per_μm_eV": 6.9, "direct_absorption_at_589_nm_per_μm": 0, "efficiency_of_an_ideal_solar_cell_0.5_μm_thick_by_direct_absorption_percent": 0.8}, "ground_state": {"method": "r²SCAN", "program": "dft", "energy_above_hull_meV_per_atom": 2, "magnetic_order": "none"}, "notes_on_the_results": {"notes": ["Every transition is moved up by 1.43 eV, which makes the least direct gap 3.27 eV, as in HSE06. That is also its band gap.", "The transition across r²SCAN's least direct gap, at Γ, is forbidden or nearly so: its Kane energy 2|p|²/m is under 0.01 eV. No transition at that point up to 3.0 eV higher has a mean Kane energy of 1 eV.", "Direct absorption that is under 1 per μm, but can still matter in a thick piece, begins at the least direct gap of 3.27 eV.", "Some polarisation reaches 1 per μm at 3.55 eV, and at 3.96 eV all of them do, a spread of 0.41 eV. The first polarisation lies nearly perpendicular to the bc plane and the last along b, 90° apart.", "Up to 10 eV, the mean ε₂, smoothed by 0.1 eV, has a peak of 0.55 at 5.1 eV.", "Spin–orbit coupling, which is left out, narrows the least direct gap by 0.08 eV, and may move the onsets by as much.", "The remaining notes are on the crystal's structure and ground state.", "The crystal's relaxation moved far from the starting structure."]}, "run_times": {"this_property": ["HSE06 single point with band energies (14 atoms, 48 k-points, bands at 3 k-points): 20 s on 16 vCPUs (AMD EPYC).", "r²SCAN single point with independent-particle optics (14 atoms, 75 k-points, 116 bands, k·p interpolation between the k-points): 57 s on 4 vCPUs (AMD EPYC).", "r²SCAN single point with independent-particle optics (14 atoms, 75 k-points, 1 k-point for the optics, 22 empty bands): 19 s on 4 vCPUs (AMD EPYC).", "Together these used 10 vCPU-minutes."]}}